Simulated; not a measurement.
{"formula": "BaCaMn2O5", "space_group": "P4/mmm", "property": "infrared spectrum", "method": {"name": "r²SCAN+U (U = 1.7 eV on Mn), from the harmonic vibrations at Γ and the Born charges, with those charges from Berry phases, and with the electronic permittivity in HSE06", "program": "dft", "known_error": "In our tests of r²SCAN on 200 measured infrared and Raman lines of 41 crystals, half of the frequencies were within 1.6% and nine in ten within 7%, soft ones worst, but no intensity was compared with a measurement; none of those tests was on a magnet."}, "notes": ["In our tests HSE06's electronic permittivity was 5% below the measured one in MnO, and 7 to 25% below PBEsol+U's in four oxides.", "By symmetry, the optical modes are 2A1g + B1g + 3Eg, seen in Raman spectra alone; 4A2u + 5Eu, seen in infrared spectra alone; and B2u, seen in neither.", "Only a few kinds of bond are examined in naming a mode's motion, so it may also stretch others.", "The lines are at their harmonic, transverse frequencies. Stability away from Γ wasn't calculated. Intensities are areas, averaged over directions and for a mole of the formula as it's written. A relative one has the largest as 100, and is null where symmetry forbids the line. Brackets give the direction of the field that is absorbed. Only the main shares of the kinetic energy are given.", "The remaining notes are on the crystal's structure and ground state.", "In our tests on oxides, the gap in r²SCAN with a U missed measured ones by 0.5 eV on average, and was about as often too wide as too narrow.", "r²SCAN+U can choose the wrong magnetic order, or give one to a crystal that really has none."], "caution": "Some of these results are doubtful; see the notes after them.", "values": {"infrared_active_lines": 9, "strongest_line_cm-1": 522, "its_intensity_km_per_mol": 3767, "total_intensity_km_per_mol": 9609, "highest_polar_longitudinal_frequency_cm-1": 743, "lines": [{"frequency_cm-1": 122, "symmetry": "Eu (⊥ c)", "relative_intensity": 3, "raman_active": false, "kinetic_energy": "Ba 59%, Ca 16%"}, {"frequency_cm-1": 134, "symmetry": "A2u (∥ c)", "relative_intensity": 5, "raman_active": false, "kinetic_energy": "Ba 59%, O 21%, Mn 19%"}, {"frequency_cm-1": 151, "symmetry": "Eg", "relative_intensity": null, "raman_active": true, "kinetic_energy": "Mn 67%, O 33%"}, {"frequency_cm-1": 198, "symmetry": "B2u", "relative_intensity": null, "raman_active": false, "kinetic_energy": "O 100%"}, {"frequency_cm-1": 229, "symmetry": "A1g", "relative_intensity": null, "raman_active": true, "kinetic_energy": "Mn 80%, O 20%"}, {"frequency_cm-1": 235, "symmetry": "Eu (⊥ c)", "relative_intensity": 3, "raman_active": false, "kinetic_energy": "Ca 69%, Mn 23%"}, {"frequency_cm-1": 270, "symmetry": "A2u (∥ c)", "relative_intensity": 7, "raman_active": false, "kinetic_energy": "Ca 84%"}, {"frequency_cm-1": 297, "symmetry": "B1g", "relative_intensity": null, "raman_active": true, "kinetic_energy": "O 100%"}, {"frequency_cm-1": 301, "symmetry": "Eu (⊥ c)", "relative_intensity": 10, "raman_active": false, "kinetic_energy": "O 95%"}, {"frequency_cm-1": 323, "symmetry": "A2u (∥ c)", "relative_intensity": 23, "raman_active": false, "kinetic_energy": "O 59%, Mn 39%"}, {"frequency_cm-1": 344, "symmetry": "Eu (⊥ c)", "relative_intensity": 97, "raman_active": false, "kinetic_energy": "O 72%, Mn 25%"}, {"frequency_cm-1": 348, "symmetry": "Eg", "relative_intensity": null, "raman_active": true, "kinetic_energy": "O 73%, Mn 27%"}, {"frequency_cm-1": 435, "symmetry": "A1g", "relative_intensity": null, "raman_active": true, "kinetic_energy": "O 80%, Mn 20%"}, {"frequency_cm-1": 515, "symmetry": "Eg", "relative_intensity": null, "raman_active": true, "kinetic_energy": "O 94%", "motion": "stretches Mn–O"}, {"frequency_cm-1": 522, "symmetry": "Eu (⊥ c)", "relative_intensity": 100, "raman_active": false, "kinetic_energy": "O 94%", "motion": "stretches Mn–O"}, {"frequency_cm-1": 530, "symmetry": "A2u (∥ c)", "relative_intensity": 7, "raman_active": false, "kinetic_energy": "O 92%", "motion": "stretches Mn–O"}]}, "structure": {"cell": {"a": 3.833, "c": 7.633}, "sites": [["Ba", "1a", 0, 0, 0], ["Ca", "1b", 0, 0, 0.5], ["Mn", "2h", 0.5, 0.5, 0.267], ["O", "1c", 0.5, 0.5, 0], ["O", "4i", 0, 0.5, 0.3009]], "relaxed_in": "r²SCAN+U (U = 1.7 eV on Mn)", "starting_structure": "a calculated one from the Alexandria database"}, "ground_state": {"method": "r²SCAN+U", "program": "dft", "energy_above_hull_meV_per_atom": 8, "magnetic_order": "antiferromagnetic"}, "notes_on_the_results": {"notes": ["The second strongest line, at 344 cm⁻¹, is 97% as strong as the strongest, so a small error could make them change places.", "The Born charges, as means over directions and each element's atoms, are 2.71 for Ba, 2.52 for Ca, 3.76 for Mn and −2.55 for O. A line's dipole needn't follow from the mean Born charges, since their principal values run from 2.18 to 3.19 for Ca, from 1.94 to 4.67 for Mn and from −4.48 to −1.60 for O.", "The remaining notes are on the crystal's structure and ground state.", "In rougher runs, whose k-points may differ, another magnetic order lies only 2.9 meV per Mn above the one that is given, and has a gap in r²SCAN+U that is about 1.3 eV narrower."]}, "run_times": {"this_property": ["r²SCAN+U finite-difference Γ-point phonons with their ground state (18 atoms, 64 k-points, spin-polarised): 2.0 min on 16 vCPUs (Intel Xeon).", "r²SCAN+U single point with Berry-phase polarisation, 4 runs (18 atoms, 144 k-points, spin-polarised): 32 to 60 s each on 4 vCPUs (Intel Xeon), summing to 3.5 min.", "r²SCAN+U single point with Berry-phase polarisation, 9 runs (18 atoms, 144 k-points, spin-polarised): 25 to 53 s each on 16 vCPUs (Intel Xeon), summing to 6.0 min.", "HSE06 single point (18 atoms, 36 k-points, spin-polarised): 90 s on 16 vCPUs (AMD EPYC).", "HSE06 DFPT permittivity and Born charges with their ground state (18 atoms, 36 k-points, further k-points of its own for the field's response, spin-polarised): 7.9 min on 32 vCPUs (Intel Xeon).", "Together these used 7.0 vCPU-hours."]}}